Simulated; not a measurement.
{"formula": "InVO4", "space_group": "Cmcm", "property": "relaxed structure and ground state", "method": {"name": "PBE0", "program": "dft", "in_general": "The crystal is relaxed with density functional theory in a plane-wave PAW code, using PBE0, a hybrid functional with a quarter of exact exchange, with spin. DFT starts from a learned potential's guess (PET-MAD or PET-OMat) where that lies near the starting structure, and from the starting structure too where the guess goes far. A few collinear magnetic orders are tried wherever a moment survives, and the relaxation keeps the starting symmetry unless such an order lowers it. All this is at 0 K, for perfectly ordered crystals, without zero-point energy, spin–orbit coupling, a Hubbard U or long-range dispersion forces. Here r²SCAN relaxes each crystal first and searches its magnetic orders. PBE0 then relaxes it again on a coarser k-mesh, and its energy is corrected to the usual mesh by the change that r²SCAN shows between the two. In HSE06, where we tested it, that leaves an error of about 2 meV per atom in an insulator, and up to 20 in a metal. Where both functionals give a crystal no moments and a gap of over 0.15 eV, and r²SCAN shows that the coarser mesh displaces its structure, that is corrected in the same way."}, "structure": {"cell": {"a": 5.718, "b": 8.575, "c": 6.657}, "sites": [["In", "4a", 0, 0, 0], ["V", "4c", 0, 0.3573, 0.25], ["O", "8f", 0, 0.246, 0.0492], ["O", "8g", 0.2433, 0.9717, 0.25]], "relaxed_in": "PBE0", "starting_structure": "a measured one from the Crystallography Open Database", "before_relaxation": {"space_group": "Cmcm", "cell": {"a": 5.765, "b": 8.542, "c": 6.592}, "sites": [["In", "4a", 0, 0, 0], ["V", "4c", 0, 0.3626, 0.25], ["O", "8f", 0, 0.2503, 0.0434], ["O", "8g", 0.2407, 0.9787, 0.25]]}}, "values": {"volume_Å3_per_atom": 13.6, "density_g_per_cm3": 4.68, "band_gap_eV": 5.6, "least_direct_gap_eV": 5.6, "magnetic_order": "none"}, "measured": ["Measured at an unlisted temperature: a = 5.765 Å, b = 8.542 Å and c = 6.592 Å (Touboul and Tolédano, Acta Crystallographica B 36, 240, 1980; COD 2106117). The relaxed volume is 0.6% larger. In the measured cell, the relaxed fractional coordinates put every atom within 0.07 Å of its measured place."], "notes_on_the_results": {"notes": ["Relaxed InVO₄: space group Cmcm, 12 atoms in the primitive cell, 13.60 Å³ per atom, 4.68 g/cm³", "Neighbours: In has 6 O (2 at 2.13 and 4 at 2.18 Å) [InO₆ octahedron, angles 79 to 101°]. V has 4 O (2 at 1.64 and 2 at 1.77 Å) [VO₄ tetrahedron]. O1 has 1 V at 1.64 Å and 1 In at 2.13 Å (V–O–In 134°). O2 has 1 V at 1.77 Å and 2 In at 2.18 Å. The shortest In–In distance is 3.33 Å and In–V 3.49 Å.", "Formation energy: −2.151 eV per atom, from tetragonal In (space group I4/mmm), bcc V (space group Im-3m) and O₂ molecules.", "Magnetism: no moments.", "r²SCAN had relaxed the crystal to 13.56 Å³ per atom.", "Band gap (PBE0): 5.60 eV, direct, at the zone-boundary point k = (0, 1, 0). The conduction bands are as low at a point near k = (0.2, 1, 0), to within 0.01 eV. On this structure r²SCAN's gap is 3.73 eV, and direct. Here k is in the reciprocal axes of the conventional cell."]}, "run_times": {"this_calculation": ["r²SCAN single point, 4 runs (12 atoms): from 6 s (60 k-points, spin-polarised) to 14 s (240 k-points) on 4 vCPUs, summing to 39 s.", "r²SCAN relaxation (12 atoms, 60 k-points, 9 steps): 12 s on 4 vCPUs (AMD EPYC 9R45).", "PBE0 relaxation (12 atoms, 3×3×3 k-mesh, 7 steps): 20 s on 16 vCPUs (AMD EPYC).", "r²SCAN single point with band energies, 2 runs (12 atoms, 60 k-points): 8 s (bands at 10 k-points) and 19 s (bands at 80 k-points) on 4 vCPUs (Intel Xeon).", "PBE0 single point with band energies (12 atoms, 45 k-points, bands at 1 k-point): 14 s on 16 vCPUs (AMD EPYC).", "Together these used 14 vCPU-minutes."]}}